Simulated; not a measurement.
{"formula": "BaBi2O4", "space_group": "C2/m", "property": "point defect", "of": {"defect": "Bi on Ba's site"}, "method": {"name": "DD-RSH-CAM supercell at one k-point, with the atoms held where r²SCAN+rVV10 left them after a search in PBEsol, and corrected for its size", "program": "VASP 6.6.1, with our DFT code for the band gap and the permittivities, and pydefect 0.10.1 for the correction", "known_error": "This sort of defect wasn't checked systematically, but donors' levels deeper than 0.1 eV were 0.4 eV from measured ones on average, and anion vacancies' 0.2 eV."}, "notes": ["Charges from +3 to +1 were calculated, in a supercell of 56 atoms whose images lie 10.7 Å apart. There, at one mean-value k-point, away from Γ, VASP relaxed eleven defect structures with PBEsol, and then, with r²SCAN+rVV10, the best at each charge that the defect held. A relaxation stops, often at its first step in the second functional, once it is predicted to gain under 4 meV more in the first or 8 meV in the second, and that gain is counted. One that runs out of steps may have up to 50 meV left. The size correction (after Kumagai and Oba) uses a static permittivity of 9 to 38 by axis.", "Only the nearest neighbours are listed, so longer bonds may be left out.", "The remaining notes are on the crystal's structure and ground state.", "Without spin–orbit coupling, a wide gap in r²SCAN+rVV10 of an oxide of Bi is typically within about 10% of the measured edge of absorption.", "With spin–orbit coupling a gap in r²SCAN+rVV10 is usually too narrow, so it needn't be nearer the real one than the gap without."], "caution": "Some of these results are doubtful; see the notes after them.", "structure": {"cell": {"a": 19.614, "b": 4.425, "c": 6.076, "beta": 91.65}, "sites": [["Ba", "4i", 0.232, 0, 0.2672], ["Bi", "4i", 0.0993, 0, 0.8142], ["Bi", "4i", 0.4296, 0, 0.736], ["O", "4i", 0.0843, 0, 0.165], ["O", "4i", 0.2022, 0, 0.8403], ["O", "4i", 0.3367, 0, 0.5785], ["O", "4i", 0.4033, 0, 0.0739]], "relaxed_in": "r²SCAN+rVV10", "starting_structure": "a calculated one, made by putting other elements into a structure from the Materials Project or the Crystallography Open Database and relaxing it with the learned potential PET-OMat"}, "values": {"host_band_gap_eV": 4.54, "stable_charges": [3, 1, 0], "further_charges_may_be_stable": true, "transition_levels": [{"charges": "+3/+1", "above_valence_band_eV": 0.94, "below_conduction_band_eV": 3.6}, {"charges": "+1/0", "above_valence_band_eV": null, "below_conduction_band_eV": null}]}, "ground_state": {"method": "r²SCAN+rVV10", "program": "our DFT code", "energy_above_hull_meV_per_atom": 0, "magnetic_order": "none"}, "notes_on_the_results": {"notes": ["VASP then ran DD-RSH-CAM on three of the defect's structures and on the perfect cell, with the atoms held. Those are the states that were stable in r²SCAN or might become so, and the hybrid hasn't tested any other charge. The valence-band top is the perfect cell's highest level, moved by r²SCAN's step from its k-point to the true top, and the gap of 4.5 eV is DD-RSH-CAM's by our DFT code. These values leave out spin–orbit coupling, which narrows the ground state's gap by 0.16 eV. DD-RSH-CAM's share of exact exchange falls from 100% at short range to 21% at long range, which is the inverse of the crystal's electronic permittivity, and is half way between at 0.4 Å.", "As the Fermi level rises through the gap, the defect's charge goes from +3 to +1, then 0. (+3/+1) lies 0.94 eV above the valence-band top and 3.60 eV below the conduction-band bottom. It takes more than one electron at once (negative U), and there the charge +2 lies 0.12 eV higher. (+1/0) isn't settled: at a charge of 0, its electron might trap itself in so polar a crystal, and no distortion that would trap it was calculated. It isn't known whether the defect can turn negative.", "Counting from the valence-band top, the study from r²SCAN+rVV10's energies, in HSE06's gap of 3.7 eV, has (+3/+2) at 0.40 eV; (+2/+1) at 0.47 eV; (+1/0) not settled. That puts (+3/+2) 3.32 eV and (+2/+1) 3.25 eV below HSE06's conduction-band bottom.", "At a charge of +3, it has 6 O at 2.16 to 2.23 Å, where Ba had 7 O at 2.64 to 2.95 Å (of which 1 O is now 3.77 Å away), and lies 0.3 Å off the site, and 2 O atoms have moved 0.8 Å towards the defect's site. At a charge of +1, it has 6 O at 2.23 to 2.65 Å, where Ba had 7 O at 2.64 to 2.95 Å (of which 1 O is now 3.52 Å away).", "At a charge of +3, DD-RSH-CAM leaves a force of 1.1 eV/Å, net of any in the perfect cell, on an atom, so that state might gain up to some tenths of an eV by relaxing.", "In the study in r²SCAN, the last hole at a charge of +3 is bound hardly more deeply, if at all, than one that traps itself in the perfect crystal, which gains 0.50 eV with its self-interaction avoided. So it may belong or pass to the host, and that charge may not be stable. In our tests on nine oxides of Zn, Cd or main-group metals, DD-RSH-CAM's gap was always wider than the measured one, by 0.7 eV on average. So this gap may be too wide, and levels may lie nearer one edge or both than is given.", "The remaining notes are on the crystal's structure and ground state.", "The crystal's relaxation moved far from the starting structure."]}, "run_times": {"this_property": ["Our DFT code, r²SCAN DFPT permittivity and Born charges with their ground state (14 atoms, 36 k-points, further k-points of its own for the field's response): 69 s on 4 vCPUs (Intel Xeon Platinum 8259CL).", "Our DFT code, RPA@r²SCAN dielectric matrix at one q-point with its ground state (14 atoms, 4 k-points, 1,100 empty bands, 150 eV screening cutoff): 29 s on 16 vCPUs (Intel Xeon).", "Our DFT code, DD-RSH-CAM single point (14 atoms, 25 k-points): 77 s on 16 vCPUs (AMD EPYC).", "Our DFT code, DD-RSH-CAM's screened stand-in single point with band energies (14 atoms, 25 k-points, bands at 6 k-points): 1.8 min on 16 vCPUs (Intel Xeon).", "Our DFT code, r²SCAN single point (14 atoms, 36 k-points): 8 s on 4 vCPUs (AMD EPYC 9R45).", "Our DFT code, r²SCAN single point (14 atoms, 144 k-points): 12 s on 16 vCPUs (AMD EPYC).", "Our DFT code, r²SCAN single point with band energies, 4 runs (14 atoms): from 13 s (100 k-points, bands at 4 k-points) to 29 s (36 k-points, bands at 90 k-points) on 4 vCPUs (Intel Xeon), summing to 86 s.", "Our DFT code, HSE06 single point with band energies (14 atoms, 25 k-points, bands at 6 k-points): 93 s on 16 vCPUs (AMD EPYC).", "Our DFT code, r²SCAN DFPT Γ-point phonons, permittivity and Born charges with their ground state (14 atoms, 36 k-points, further k-points of its own for the field's response): 1.7 min on 4 vCPUs (Intel Xeon 6975P-C).", "pydefect, finite-size charge corrections, 17 runs: 2 to 4 s each on 4 vCPUs (AMD EPYC), summing to 42 s.", "Its runs, timed or not, include those on the perfect crystal, and the semilocal search for the defect's structures."]}}